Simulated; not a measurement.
{"formula": "TiH2", "space_group": "Fm-3m", "property": "magnetic moments under pressure", "method": {"name": "r²SCAN, from cells of slightly less and more volume with the shape and atoms relaxed, at 0 K", "program": "dft", "known_error": "In our tests of r²SCAN on three strongly magnetic metals, the net moment's fall with pressure was within 12% of the measured one in two of them, but three times too small in YFe₂, and in 29 crystals whose d ln m/d ln V was 1 or more, another meta-GGA found no magnetic order in half, and typically differed by a factor of two in the rest."}, "caution": "Some of these results are doubtful; see the notes after them.", "structure": {"cell": {"a": 4.405}, "sites": [["Ti", "4a", 0, 0, 0], ["H", "8c", 0.25, 0.25, 0.25]], "relaxed_in": "r²SCAN", "starting_structure": "a calculated one from the Materials Project"}, "values": {"log_moment_slope_with_log_volume": 4.15, "hydrostatic_bulk_modulus_GPa": 148}, "measured": ["The measured bulk modulus is 142 ± 7 GPa, from a fit up to 90 GPa, partly nonhydrostatic, by x-ray diffraction under pressure, for the crystal whose published structure has space group I4/mmm (from a paper on the web site osti.gov).", "A bulk modulus that is fitted to volumes under pressure depends on how fast the fit lets it rise with pressure, and can be off by several per cent. At room temperature it also tends to lie below its value at 0 K.", "Measured on TiH2 (phase not stated): bulk modulus 142 GPa.", "Measured on TiH2 (I4/mmm): bulk modulus 146 GPa (powder, synchrotron X-ray diffraction in a diamond anvil cell to 34 GPa)."], "ground_state": {"method": "r²SCAN", "program": "dft", "energy_above_hull_meV_per_atom": 0, "magnetic_order": "ferromagnetic", "kind_of_order_is_decided_in_this_method": false}, "notes_on_the_results": {"notes": ["With 2% less and more volume (steps of 0.02 in ln V), and the shape and atoms relaxed, in the same magnetic order, the pressure changes by +3.07 and −2.83 GPa, which is a bulk modulus of 148 GPa.", "The integral of the spin density's size, which is 0.08 μB per atom, changes by −7.66% when squeezed and by +8.93% when stretched, so d ln m/d ln V is 4.15. The net moment changes by −0.017 and +0.019 μB per formula unit.", "In this method a strain lowers the structure's energy, so it is mechanically unstable, and these results are for it with its symmetry kept.", "The remaining notes are on the crystal's structure and ground state.", "The magnetic order is undecided, since the lowest states are too close to rank with confidence. DFT often gives a metal weak moments that the real one lacks, so this one's may not be real."]}, "run_times": {"this_property": ["r²SCAN relaxation in a fixed cell, 3 runs (3 atoms, 21×21×21 k-mesh, spin-polarised, 1 step): 10 to 11 s each on 4 vCPUs (AMD EPYC), summing to 31 s."]}}